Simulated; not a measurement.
{"formula": "Nb3Au", "space_group": "Pm-3n", "property": "surface energy and work function", "of": {"face": "(1 0 0)", "termination": "half a plane of Nb, with Nb2Au at 1.31 Å beneath it as cut"}, "method": {"name": "r²SCAN on a slab", "program": "dft", "known_error": "In our r²SCAN tests, work functions were 0.2 eV too low on average and up to 0.7 (37 faces of 16 crystals), and five elements' mean surface energies within 21% of measurement; compounds' are untested."}, "notes": ["The surface stress is rough: in our test on one face of a metal, it went from 0.8 to 1.9 N/m with the mesh and the thickness.", "The cut leaves half of one plane on each side, and a face that ends in a whole plane can have very different values.", "The cut breaks 33.0 Nb–Nb (2.61 to 3.20 Å) and 22.0 Nb–Au (2.92 Å) bonds per nm², for the two new faces together.", "The slab is bare and stoichiometric. A learned potential (PET-OMat) chose its cut and starting positions, from which r²SCAN relaxed it. A reconstruction may have been missed, and no other thickness was tried.", "The values leave out spin–orbit coupling."], "caution": "The crystal's structure or ground state is in some doubt; see the notes after the results.", "values": {"surface_energy_J_per_m2": 2.35, "work_function_eV": 4.04, "tensile_surface_stress_averaged_over_directions_N_per_m": 2.5, "outer_atoms_move_out_from_slab_middle_A": {"Nb": -0.2}}, "structure": {"cell": {"a": 5.218}, "sites": [["Nb", "6c", 0.25, 0, 0.5], ["Au", "2a", 0, 0, 0]], "relaxed_in": "r²SCAN", "starting_structure": "a measured one from the Crystallography Open Database", "slab": {"atoms": 32, "thickness_A": 10.4, "surface_cell": {"a": 7.38, "b": 7.38, "gamma": 90.0}}}, "ground_state": {"method": "r²SCAN", "program": "dft", "energy_above_hull_meV_per_atom": 6, "magnetic_order": "ferromagnetic", "kind_of_order_is_decided_in_this_method": false}, "notes_on_the_results": {"notes": ["The slab loses the crystal's weak moments, of up to 0.14 μB, so its energy is counted from the crystal without them. A run of one of its faces passed through a lower state, so a slab with moments may be lower.", "Another cut of this face gives 2.34 J/m², as the mean of its two sides.", "The remaining notes are on the crystal's structure and ground state.", "The magnetic order is undecided, since the lowest states are too close to rank with confidence. DFT often gives a metal weak moments that the real one lacks, so this one's may not be real."]}, "run_times": {"this_property": ["The learned potential PET-OMat, first guess at the structure, which DFT may not use (8 atoms): 12 s on 4 vCPUs (Intel Xeon).", "The learned potential PET-OMat, screening and relaxations of candidate slabs, 3 runs (at most 96 atoms): from 28 s (1 face) to 70 s (8 faces) on 16 vCPUs, summing to 2.3 min.", "r²SCAN relaxation in a fixed cell, 7 runs (spin-polarised, cell with vacuum): from 5.8 min (16 atoms, 49 k-points, 5 steps) to 12 min (32 atoms, 25 k-points, 6 steps) on 16 vCPUs (AMD EPYC), summing to 69 min.", "r²SCAN single point, 10 runs: from 14 s (16 atoms, 832 k-points) to 4.8 min (24 atoms, 88 k-points, spin-polarised, cell with vacuum) on 16 vCPUs (AMD EPYC), summing to 25 min.", "r²SCAN single point, 5 runs (8 atoms): from 3.0 min (1,488 k-points) to 16 min (1,584 k-points, spin-polarised) on 4 vCPUs, summing to 47 min.", "Together these used 29 vCPU-hours.", "These runs were for 5 cuts of its faces together."]}}